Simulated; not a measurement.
{"reaction": "Si(OMe)3(OEt) → Si(OMe)3 + OEt", "what": "Loss of OEt from ethoxytrimethoxysilane as a radical, in the gas", "ligands": {"OMe": "methoxo", "OEt": "ethoxo"}, "about": "Each species is calculated as one uncharged molecule in vacuum, in its lowest form found, whatever its form in a real solid, liquid or vapour. Molecules are chosen to fill series, and some have never been made.", "series": ["Loss of OEt from M(OMe)3(OEt) as a radical, in the gas", "Loss of X from Si(OMe)3X as a radical, in the gas", "Loss of OEt from Si(OEt)Z3 as a radical, in the gas"], "method": {"program": "The DFT code, in Gaussian basis sets, with all electrons and scalar relativity (X2C).", "structures": "Shapes, conformers and spins were searched with the learned potential OrbMol-v2. The lowest few of each spin were then relaxed in PBE0-D3(BJ), which also gave the harmonic vibrations. That used x2c-TZVPPall on C and H, and the energies' basis on other atoms.", "energies": "Single points on those structures, each with a search for lower electronic states, in x2c-TZVPPall (quadruple zeta from K on) with added diffuse functions, and with no counterpoise correction. Open shells are unrestricted, and so is a singlet where that lowers it. Each species has the spin that is lowest in ωB97M-V, which is the main method. ωB97M(2) is a double hybrid.", "CCSD(T)": "On restricted Hartree–Fock orbitals, in x2c-TZVPPall, plus MP2's change on going to x2c-QZVPPall with added diffuse functions. Hf to Hg instead have cc-pwCVTZ-PP and cc-pwCVQZ-PP, with core potentials. The valence is correlated, with any shells just under it, and the rest is frozen. It isn't extrapolated to a complete basis.", "thermal_terms": "An ideal gas at 1 bar, of rigid rotors with PBE0-D3(BJ)'s unscaled harmonic vibrations. The entropy of modes under about 100 cm⁻¹ is damped by Grimme's formula. Only one conformer counts, so entropies and free energies of floppy molecules are rough. All the methods share these terms, and the spin–orbit shift.", "charges_and_bond_orders": "Intrinsic charges and spin populations come from the DFT code's own form of intrinsic atomic orbitals, and bond orders are Wiberg–Mayer indices in similar orbitals.", "spin_orbit_coupling": "Only degenerate radicals' first-order lowering is counted, from their PBE0 orbitals, or for a free atom from the DFT code's built-in PBE atom."}, "check_against_measurements": "This reaction counts as unchecked, as the check had too few cases like it. On 36 measured main-group bond enthalpies (nearly all to H, halogens or alkyls, and none of them to Ga or In), ωB97M-V is off by a mean of 10 kJ/mol (3.1%), and passes the marks that were set beforehand.", "check_of_the_search": "Of 139 random reactions that were searched again, with 2.5 times the effort and other random starts, 0 of 263 species and 2 of 32 saddles came out over 4 kJ/mol lower. The largest fall in a barrier was 41 kJ/mol (13%). The reaction enthalpies moved by a mean of 0.1 kJ/mol (0.04%). That leaves out 1 whose repeat hadn't ended.", "products_less_reactants": {"enthalpy_at_298_K_kJ_per_mol": {"ωB97M-V": 521.6, "PBE0-D3(BJ)": 488.0, "r²SCAN-D4": 481.6, "ωB97M(2)": 521.4, "CCSD(T)": 527.9}, "agreement": "The 5 values agree on its sign. They span 46 kJ/mol, or 9% of ωB97M-V's.", "its_parts_kJ_per_mol": {"ωB97M-V electronic energy": 539.8, "spin–orbit shift": 0.0, "PBE0-D3(BJ) zero-point energy": -21.8, "heating to 298 K": 3.6}, "PBE0-D3(BJ)_entropy_at_298_K_J_per_mol_K": 198, "ωB97M-V_Gibbs_energy_at_1_bar_kJ_per_mol": {"298 K": 462, "500 K": 421, "700 K": 379}, "D3(BJ)_dispersion's_part_of_PBE0's_value_kJ_per_mol": 13.7}, "the_broken_bond_in_PBE0-D3(BJ)": {"ligand": "OEt", "distances_Å": {"Si–O": 1.623}, "bond_order": 0.78, "relaxed_force_constant_N_per_m": 498, "ligand's_intrinsic_charge_e": -0.45, "ligand's_Bader_charge_e": -0.81, "electronic_energy_to_part_the_unrelaxed_fragments_kJ_per_mol": 518, "their_relaxation_afterwards_kJ_per_mol": {"the rest": -5, "the ligand": -7}}, "ceilings_on_the_rate": {"method": "A rough ceiling, as no path was searched: the equilibrium constant, times the rate at which the two products would rejoin if every collision of hard spheres 5 Å across did so, and at most kT/h. A barrier to rejoining, a change of spin or the need to line up makes the real rate lower, perhaps by powers of ten. It's the forward rate alone, in the high-pressure limit, so a small molecule at a reactor's pressure can be far slower, and a surface far faster. The rates aren't checked against measurements, and an error of 10 kJ/mol changes one 8-fold at 300 °C. The methods share their entropies, whose error can be tenfold too, and isn't in the spread.", "200 °C": {"log10_of_the_rate_per_s": {"ωB97M-V": -37.2, "PBE0-D3(BJ)": -33.5, "r²SCAN-D4": -32.8, "ωB97M(2)": -37.2, "CCSD(T)": -37.9}, "spread_across_methods_in_powers_of_ten": 5.1, "in_ωB97M-V": {"set_by": "the products' parting", "ΔH_kJ_per_mol": 521, "log10_of_the_prefactor_of_exp(−ΔH/RT)_per_s": 20.3}}, "300 °C": {"log10_of_the_rate_per_s": {"ωB97M-V": -27.2, "PBE0-D3(BJ)": -24.1, "r²SCAN-D4": -23.5, "ωB97M(2)": -27.2, "CCSD(T)": -27.8}, "spread_across_methods_in_powers_of_ten": 4.2, "in_ωB97M-V": {"set_by": "the products' parting", "ΔH_kJ_per_mol": 521, "log10_of_the_prefactor_of_exp(−ΔH/RT)_per_s": 20.3}}, "400 °C": {"log10_of_the_rate_per_s": {"ωB97M-V": -20.1, "PBE0-D3(BJ)": -17.5, "r²SCAN-D4": -17.0, "ωB97M(2)": -20.1, "CCSD(T)": -20.6}, "spread_across_methods_in_powers_of_ten": 3.6, "in_ωB97M-V": {"set_by": "the products' parting", "ΔH_kJ_per_mol": 520, "log10_of_the_prefactor_of_exp(−ΔH/RT)_per_s": 20.2}}}, "species": [{"species": "Si(OMe)3(OEt)", "name": "ethoxytrimethoxysilane", "formula": "C5H14O4Si", "spin": "singlet", "starts_relaxed": {"by the learned potential": 40, "by DFT, until clearly higher": 3}, "in_PBE0-D3(BJ)": {"bonds_to_the_centre": [{"ligand": "OMe", "count": 3, "distances_Å": {"Si–O": 1.625}, "bond_order": 0.77, "relaxed_force_constant_N_per_m": 494, "ligand's_intrinsic_charge_e": -0.46}, {"ligand": "OEt", "count": 1, "distances_Å": {"Si–O": 1.623}, "bond_order": 0.78, "relaxed_force_constant_N_per_m": 498, "ligand's_intrinsic_charge_e": -0.45}], "angles_degrees": {"O–Si–O": [107, 114, 115]}, "centre's_charge_e": {"intrinsic": 1.82, "Bader": 3.27}, "dipole_moment_D": 0.21, "highest_filled_level_eV": -8.05, "orbital_gap_eV": 7.92, "zero_point_energy_kJ_per_mol": 526.6, "entropy_at_298_K_J_per_mol_K": 508, "strongest_harmonic_infrared_bands_[cm⁻¹,km/mol]": [[852, 112], [867, 139], [1153, 891], [1219, 282], [3028, 187]], "atoms_Å": "Si 0.000 0.000 0.000; C 2.229 -1.212 -0.866; O 0.939 -0.703 -1.124; H 2.604 -1.668 -1.783; H 2.204 -1.969 -0.078; H 2.916 -0.416 -0.565; C 0.490 2.618 -0.300; O 0.525 1.455 0.498; H -0.524 2.826 -0.650; H 1.148 2.523 -1.169; H 0.834 3.456 0.307; C -0.589 -0.651 2.534; O 0.017 -0.973 1.302; H -0.230 0.310 2.912; H -1.678 -0.607 2.438; H -0.334 -1.430 3.252; C -2.899 -1.726 -0.578; C -2.166 -0.730 -1.445; O -1.461 0.225 -0.671; H -3.471 -2.419 -1.198; H -3.592 -1.214 0.092; H -2.199 -2.305 0.027; H -2.872 -0.170 -2.063; H -1.472 -1.243 -2.119"}}, {"species": "Si(OMe)3", "name": "trimethoxosilicon", "formula": "C3H9O3Si", "spin": "doublet", "⟨S²⟩_in_ωB97M-V": 0.751, "starts_relaxed": {"by the learned potential": 32, "by DFT, until clearly higher": 2}, "in_PBE0-D3(BJ)": {"bonds_to_the_centre": [{"ligand": "OMe", "count": 3, "distances_Å": {"Si–O": 1.635}, "bond_order": 0.82, "relaxed_force_constant_N_per_m": 456, "ligand's_intrinsic_charge_e": -0.45}], "angles_degrees": {"O–Si–O": [108]}, "centre's_charge_e": {"intrinsic": 1.34, "Bader": 2.45}, "centre's_intrinsic_spin_population": 0.73, "dipole_moment_D": 0.55, "highest_filled_level_eV": -5.62, "orbital_gap_eV": 3.81, "zero_point_energy_kJ_per_mol": 335.6, "entropy_at_298_K_J_per_mol_K": 427, "strongest_harmonic_infrared_bands_[cm⁻¹,km/mol]": [[823, 181], [1141, 726], [1209, 246], [3029, 204], [3098, 80]], "atoms_Å": "Si 0.000 0.000 0.000; C 1.445 -1.307 1.879; O 1.193 -0.985 0.527; H 1.682 -0.411 2.458; H 2.299 -1.983 1.908; H 0.588 -1.808 2.337; C 0.248 -0.805 -2.572; O 0.193 0.224 -1.608; H 0.373 -0.341 -3.551; H 1.093 -1.473 -2.386; H -0.674 -1.394 -2.581; C -0.594 2.602 0.453; O 0.165 1.447 0.743; H -0.453 2.915 -0.584; H -1.661 2.433 0.629; H -0.255 3.400 1.113"}}, {"species": "OEt", "name": "ethoxyl radical", "formula": "C2H5O", "smiles": "CC[O]", "spin": "doublet", "⟨S²⟩_in_ωB97M-V": 0.754}], "run_times": ["search over shapes, conformers and spins, with the learned potential OrbMol-v2, 3 runs (8 to 24 atoms): 22 to 134 s each on 4 vCPUs (AMD EPYC).", "PBE0-D3(BJ) relaxations and vibrations, in the DFT code, 2 runs (16 to 24 atoms): 60 to 182 s each on 8 vCPUs (AMD EPYC).", "single points in four functionals, with PBE0's charges and bond orders, in the DFT code, 2 runs (16 to 24 atoms): 38 to 140 s each on 8 vCPUs (AMD EPYC).", "PBE0-D3(BJ) relaxations and vibrations, in the DFT code (8 atoms): 45 s on 4 vCPUs (AMD EPYC).", "single points in four functionals, with PBE0's charges and bond orders, in the DFT code (8 atoms): 31 s on 4 vCPUs (AMD EPYC).", "CCSD(T) in a triple-zeta basis, and MP2 in a quadruple-zeta one, in the DFT code (24 atoms): 648 s on 32 vCPUs (AMD EPYC).", "CCSD(T) in a triple-zeta basis, and MP2 in a quadruple-zeta one, in the DFT code (16 atoms): 532 s on 16 vCPUs (AMD EPYC).", "CCSD(T) in a triple-zeta basis, and MP2 in a quadruple-zeta one, in the DFT code (8 atoms): 27 s on 8 vCPUs (AMD EPYC).", "PBE0-D3(BJ) single points of the two unrelaxed fragments, in the DFT code (16 atoms): 9 s on 8 vCPUs (AMD EPYC)."]}